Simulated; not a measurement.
{"formula": "Co4NiPt3", "space_group": "Immm", "property": "plasma frequency and Fermi velocity", "method": {"name": "r²SCAN", "program": "The DFT code and BoltzTraP2 26.3.1", "known_error": "In our tests on 28 metals, its plasma frequencies missed the measured ones by 13% in the median and were mostly too high, most of all in the magnets Fe and FeSn, at 1.7 and 2.6 times the measured."}, "notes": ["BoltzTraP2 interpolated the bands from 2236 irreducible k-points. The sums over the Fermi surface are at 300 K, without spin–orbit coupling. The plasma frequency is Drude's, unscreened. All electrons are taken to have one mean free path λ, which isn't calculated. Correlations that make electrons heavier are left out.", "These are the figures of the magnetic order that is given, and can change much with that order.", "The remaining notes are on the crystal's structure and ground state.", "r²SCAN puts the magnetic metals Cr, Fe and Co too low in energy beside many of their compounds, so one that has been made can seem unstable, most of all where that element is among its competing phases.", "r²SCAN can give a metal moments that are too large, or that the real one lacks, and can choose the wrong order."], "values": {"plasma_frequency_eV": 5.23, "rms_fermi_velocity_1e5_m_per_s": 4.13, "resistivity_times_mean_free_path_1e-16_ohm_m2": 9.67, "lowest_plasma_frequency_eV": 5.12, "highest_plasma_frequency_eV": 5.44, "resistivity_times_mean_free_path_along_best_axis_1e-16_ohm_m2": 9.22, "resistivity_times_mean_free_path_along_worst_axis_1e-16_ohm_m2": 10.2, "spin_polarisation_of_current_percent": 37}, "structure": {"cell": {"a": 3.647, "b": 3.788, "c": 14.681}, "sites": [["Co", "4i", 0, 0, 0.2505], ["Co", "4j", 0.5, 0, 0.3644], ["Ni", "2a", 0, 0, 0], ["Pt", "2c", 0.5, 0.5, 0], ["Pt", "4j", 0.5, 0, 0.1287]], "relaxed_in": "r²SCAN", "starting_structure": "a calculated one from the Alexandria database"}, "ground_state": {"method": "r²SCAN", "program": "dft", "energy_above_hull_meV_per_atom": 20, "magnetic_order": "ferromagnetic"}, "notes_on_the_results": {"notes": ["The plasma frequency is 5.44 eV along a, 5.12 along b and 5.12 along c, with a root mean square of 5.23.", "The resistivity times λ is 9.22 × 10⁻¹⁶ Ω m² along a, 9.62 along b and 10.2 along c, with a harmonic mean of 9.67.", "The mean plasma frequency is 4.33 eV for the majority spin and 2.94 eV for the minority spin, which add in squares. In these sums the two spins have 0.11 and 0.67 states per eV and atom, with root-mean-square velocities of 9.25 and 2.49 × 10⁵ m/s. With one relaxation time, the current's spin polarisation is 37%, in favour of the majority spin."]}, "run_times": {"this_property": ["r²SCAN single point with band energies, 12 runs (8 atoms, 1,125 k-points, spin-polarised): from 21 s (bands at 147 k-points) to 37 s (bands at 447 k-points) on 16 vCPUs (AMD EPYC), summing to 5.5 min.", "BoltzTraP2, band interpolation and Boltzmann transport, 4 runs (8 atoms): from 55 s (18 bands, 147 irreducible k-points) to 59 s (19 bands, 2,236 irreducible k-points) on 4 vCPUs (AMD EPYC), summing to 3.8 min.", "Together these used 1.7 vCPU-hours."]}}